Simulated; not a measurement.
{"formula": "BaIr2Cu", "space_group": "R3m", "property": "Bader charges", "method": {"name": "r²SCAN, with Bader's analysis of the density", "program": "our DFT code", "known_error": "In our tests on over 100 crystals, our DFT code's and VASP's mean charges of an element differed by 0.01 e in the median, and by about 0.3 e at most, in perchlorates, where our DFT code's match a calculation with all the electrons."}, "notes": ["A Bader charge is not an oxidation state: in a salt it's usually smaller, and in an alloy it also counts how the atoms share the space.", "Our own script averages the atoms' charges, and gives any maximum of the density on a bond between two like atoms of a non-metal or metalloid to those atoms.", "Electrons between the atoms, as in an electride, count as an atom's unless the density has a maximum there.", "The values leave out spin–orbit coupling.", "The remaining notes are on the crystal's structure and ground state.", "The magnetic orders were compared without spin–orbit coupling, which is strong on Ir, and can change which is lowest.", "r²SCAN can give a metal moments that are too large, or that the real one lacks, and can choose the wrong order."], "caution": "The crystal's structure or ground state is in some doubt; see the notes after the results.", "values": {"mean_charges_e": {"Ba": 1.33, "Ir": -0.66, "Cu": -0.01}, "mean_basin_volumes_Å3": {"Ba": 28.1, "Ir": 24.1, "Cu": 15.3}}, "structure": {"cell": {"a": 4.368, "c": 16.655}, "sites": [["Ba", "3a", 0, 0, 0], ["Ir", "3a", 0, 0, 0.1844], ["Ir", "3a", 0, 0, 0.5105], ["Cu", "3a", 0, 0, 0.8178]], "relaxed_in": "r²SCAN", "starting_structure": "a calculated one from the Alexandria database"}, "ground_state": {"method": "r²SCAN", "program": "our DFT code", "energy_above_hull_meV_per_atom": 44, "magnetic_order": "ferromagnetic", "kind_of_order_is_decided_in_this_method": false}, "notes_on_the_results": {"notes": ["The remaining notes are on the crystal's structure and ground state.", "The magnetic order is undecided, since the lowest states are too close to rank with confidence."]}, "run_times": {"this_property": ["Our DFT code, r²SCAN single point with Bader charges (4 atoms, 2,704 k-points, spin-polarised): 53 s on 16 vCPUs (AMD EPYC)."]}}